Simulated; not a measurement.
{"formula": "Y12Mn5C15", "space_group": "P-62m", "property": "magnetic ground state among collinear orders", "method": {"name": "r²SCAN", "program": "dft", "known_error": "On metals of V to Ni other than oxides and halides in our tests, it told rightly whether a magnet has a net moment or is an antiferromagnet in 82 of 96, made strong magnets' net moments 14% too large on average, and gave moments to 13 of 22 that have no magnetic order. Its competing phases and elements may have used any of our builds. Put on one zero, their energies agreed within 0.13 meV per atom in nine of ten, but about one magnetic run in fifty ended in another state."}, "notes": ["The moments are spins alone, and a site's is that within a sphere whose radius is about 0.4 of its atom's shortest bond.", "A label such as Y1 counts that element's sites, in the structure's order.", "Moments that are too large can reverse the polarisation's sign, as they do in iron.", "In our tests r²SCAN made most magnetic metals' net moments too large, a few by over half. A weak moment can be several times too large, and even a large one may not be real."], "caution": "Some of these results are doubtful; see the notes after them.", "structure": {"cell": {"a": 10.496, "c": 5.066}, "sites": [["Y", "3f", 0.2071, 0, 0], ["Y", "3f", 0.5714, 0, 0], ["Y", "6k", 0.1854, 0.455, 0.5], ["Mn", "2c", "1/3", "2/3", 0], ["Mn", "3g", 0.8462, 0, 0.5], ["C", "3g", 0.205, 0, 0.5], ["C", "3g", 0.5453, 0, 0.5], ["C", "3g", 0.6731, 0, 0.5], ["C", "6j", 0.1976, 0.4784, 0]], "relaxed_in": "r²SCAN", "starting_structure": "a calculated one from the Materials Project"}, "values": {"magnetic_order": "ferrimagnetic", "kind_of_order_is_decided_in_this_method": true, "net_moment_μB_per_formula_unit": 2.44, "magnetisation_T": 0.059, "site_moments_μB": {"Y1": -0.07, "Y2": -0.05, "Mn1": -0.44, "Mn2": 1.75, "C1": -0.1, "C3": -0.06, "C4": 0.04}, "spin_polarisation_at_fermi_level_percent": -31, "list_of_orders": [{"order": "parallel spins on Mn2 with Mn1 opposed", "energy_meV_per_magnetic_atom": 0}, {"order": "spins opposed in none of the Mn2–Mn2 pairs at 2.79 Å, all at 5.07 Å and 2/3 at 8.20 Å", "energy_meV_per_magnetic_atom": 16.9}, {"order": "spins opposed in none of the Mn2–Mn2 pairs at 2.79 Å, all at 5.07 Å and none at 8.20 Å", "energy_meV_per_magnetic_atom": 32}, {"order": "spins opposed in 2/3 of the Mn2–Mn2 pairs at 2.79 Å, none at 5.07 Å and 1/3 at 8.20 Å", "energy_meV_per_magnetic_atom": 51}]}, "ground_state": {"method": "r²SCAN", "program": "dft", "energy_above_hull_meV_per_atom": 0}, "notes_on_the_results": {"notes": ["By their coarse meshes of k-points, the list's energies can be several meV off.", "The polarisation is averaged over about 0.1 eV, and is negative since it favours the minority spin.", "This is the lowest state found from 20 collinear starts. The list's distances and energies, per magnetic atom, are from rougher runs with fewer k-points, on the structure relaxed from parallel spins. With the two compared states relaxed and with the full k-points, the best other state whose large spins aren't parallel lies 11.3 meV per magnetic atom higher. The list leaves out further states, from +53 up. The atoms that count as magnetic here are 3/5 of the Mn."]}}